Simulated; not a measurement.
{"formula": "BiPO4", "space_group": "I4_1/amd", "property": "orbital make-up of the electronic states", "method": {"name": "r²SCAN, with Löwdin's projections of the states", "program": "our DFT code", "known_error": "In our tests on 61 crystals, our DFT code and VASP agreed within 0.05 eV on a centre and 1 point on a share nine times in ten, but another choice of orbitals often changes a share by 10 to 60% of itself, and typically moves a centre by 0.1 eV, or by 0.3 for an early metal's d and 0.7 for a metal's p."}, "notes": ["Our DFT code projects the states on free atoms' orbitals, made orthogonal by Löwdin's method, and our own script averages over energy, so counts and shares are approximate.", "A shell's centre is the mean energy of the middle 80% of its filled states, over all its element's atoms, and its marks are the means around their 10% and 90% points. Its count includes its share of the bonds, so a formally empty shell has one too.", "What a shell has below the lowest energy that is counted, as in the 2s bands of N, O and F, is left out, so its count can be short.", "Energies are from the valence-band top, and states are counted down to −12 eV, or −17 for Bi 6s. A shell may have gaps between its marks, so its centre is a mean and needn't be a level. Weight in a distant band can pull a mark far out, and the centre too.", "The shares of the highest filled and the lowest empty state are means over any states that are degenerate with them. Those within 0.3 eV can differ, since a flatter band nearby can outweigh that state.", "The rest of the states lies in shells that aren't named, such as most elements' outer s, or in no orbital, as between the atoms.", "These states are calculated without spin–orbit coupling, which would split Bi 6p.", "The remaining notes are on the crystal's structure and ground state.", "With spin–orbit coupling a gap in r²SCAN is usually too narrow, so it needn't be nearer the real one than the gap without."], "caution": "The crystal's structure or ground state is in some doubt; see the notes after the results.", "structure": {"origin_choice": 2, "cell": {"a": 7.115, "c": 6.2}, "sites": [["Bi", "4a", 0, 0.75, 0.125], ["P", "4b", 0, 0.25, 0.375], ["O", "16h", 0, 0.0796, 0.2203]], "relaxed_in": "r²SCAN", "starting_structure": "a calculated one from the Alexandria database"}, "values": {"filled_shells": {"Bi 6s": {"electrons_per_atom": 1.9, "centre_eV": -7.37, "lower_mark_eV": -10.1, "upper_mark_eV": -0.6}, "Bi 6p": {"electrons_per_atom": 1.1, "centre_eV": -4.49, "lower_mark_eV": -7.1, "upper_mark_eV": -1.7}, "P 3p": {"electrons_per_atom": 1.0, "centre_eV": -4.89, "lower_mark_eV": -6.2, "upper_mark_eV": -2.6}, "O 2p": {"electrons_per_atom": 5.0, "centre_eV": -2.63, "lower_mark_eV": -6.5, "upper_mark_eV": -0.5}}, "shares_within_0.3_eV_of_the_valence_band_top_percent": {"O 2p": 84, "Bi 6s": 12, "Bi 6p": 1, "the rest": 3}, "shares_within_0.3_eV_of_the_conduction_band_bottom_percent": {"Bi 6p": 67, "O 2p": 6, "P 3p": 6, "the rest": 21}, "shares_of_the_highest_filled_state_percent": {"O 2p": 80, "Bi 6s": 17, "P 3p": 1, "the rest": 3}, "shares_of_the_lowest_empty_state_percent": {"Bi 6p": 67, "P 3p": 7, "O 2p": 4, "the rest": 22}}, "ground_state": {"method": "r²SCAN", "program": "our DFT code", "energy_above_hull_meV_per_atom": 31, "magnetic_order": "none"}, "notes_on_the_results": {"notes": ["The remaining notes are on the crystal's structure and ground state.", "The crystal lies 31 meV per atom above another structure of this formula, one from the Materials Project in space group P2_1/c.", "Without spin–orbit coupling, a wide gap in r²SCAN of an oxide of Bi is typically within about 10% of the measured edge of absorption."]}, "run_times": {"this_property": ["Our DFT code, r²SCAN single point with density of states (12 atoms, 6×6×6 k-mesh, 12×12×12 k-mesh for the density of states): 13 s on 16 vCPUs (Intel Xeon)."]}}